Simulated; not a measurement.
{"formula": "ZnTa2O6", "space_group": "P4_2/mnm", "property": "point defect", "of": {"defect": "Li on Zn's site"}, "method": {"name": "HSE06 supercell at one k-point, with the atoms held where r²SCAN left them after a search in PBEsol, and corrected for its size", "program": "VASP 6.6.1, with our DFT code for the band gap and the permittivities, and pydefect 0.10.1 for the correction", "known_error": "Only two deep acceptors' levels were checked, which were 0.06 and 0.13 eV deeper than measured."}, "notes": ["Charges from +1 to −1 were calculated, in a supercell of 72 atoms whose images lie 9.5 Å apart. There, at one mean-value k-point, away from Γ, VASP relaxed seven defect structures with PBEsol, and then, with r²SCAN, the best at each charge that the defect held. A relaxation stops, often at its first step in the second functional, once it is predicted to gain under 4 meV more in the first or 8 meV in the second, and that gain is counted. One that runs out of steps may have up to 50 meV left. The size correction (after Kumagai and Oba) uses a static permittivity of 38 to 40 by axis.", "This Li has no valence electron left to give once the defect's charge is −1, so at +1 the further holes are on the host's atoms, some of which may have formed a new bond. Only the nearest neighbours are listed, so longer bonds may be left out.", "In such a compound of Ta, HSE06's gap may be too wide as well as too narrow, and the levels' depths err with it.", "The remaining notes are on the crystal's structure and ground state.", "In a wide-gap oxide of Ti, V, Nb, Ta, Mo or W, the gap in r²SCAN is typically 0 to 15% below the measured edge of absorption, by our tests."], "caution": "Some of these results are doubtful; see the notes after them.", "values": {"host_band_gap_eV": 4.47, "stable_charges": null, "transition_levels": [{"charges": "+1/0", "above_valence_band_eV": null, "below_conduction_band_eV": null}, {"charges": "0/-1", "above_valence_band_eV": null, "below_conduction_band_eV": null}]}, "structure": {"cell": {"a": 4.739, "c": 9.188}, "sites": [["Zn", "2a", 0, 0, 0], ["Ta", "4e", 0, 0, 0.332], ["O", "4f", 0.3109, 0.3109, 0], ["O", "8j", 0.2957, 0.2957, 0.323]], "relaxed_in": "r²SCAN", "starting_structure": "a calculated one from the Materials Cloud three-dimensional crystals database, as copied in the data set Massive Atomic Diversity"}, "ground_state": {"method": "r²SCAN", "program": "our DFT code", "energy_above_hull_meV_per_atom": 7, "magnetic_order": "none"}, "notes_on_the_results": {"notes": ["VASP then ran HSE06 on three of the defect's structures and on the perfect cell, with the atoms held. Those are the states that were stable in r²SCAN or might become so, and the hybrid hasn't tested any other charge. The valence-band top is the perfect cell's highest level, moved by r²SCAN's step from its k-point to the true top, and the gap of 4.5 eV is HSE06's by our DFT code. These values leave out spin–orbit coupling, which narrows the ground state's gap by 0.02 eV.", "The study in r²SCAN has these doubts. A hole traps itself beside it by 0.43 eV, and in the perfect crystal by 0.40 eV, so the defect hardly binds it, and the energy and levels at a charge of 0 aren't counted. The hybrid ran only on its structures, so a level beside a charge of 0 isn't settled here either.", "As the Fermi level rises through the gap, the defect's charge seems to go from +1 to 0, then −1. (+1/0) isn't settled, and came out 0.16 eV above the valence-band top and 4.31 eV below the conduction-band bottom. (0/−1) isn't settled, and came out 0.40 eV above the valence-band top and 4.07 eV below the conduction-band bottom.", "Counting from the valence-band top, the study from r²SCAN's energies, in the same gap, has (0/−1) at 0.43 eV. That study's energy at a charge of 0 isn't plain r²SCAN's, whose self-interaction tends to spread a carrier. The trapped hole's energy is taken from its orbital, as calculated in the same structure without that carrier. Not all of that study's levels are settled.", "At a charge of −1, it has 6 O at 2.10 to 2.19 Å, where Zn had 6 O at 2.08 to 2.13 Å. At a charge of 0, with one unpaired electron and 68% of the atoms' spin on one O, it has 6 O at 2.10 to 2.20 Å, where Zn had 6 O at 2.08 to 2.13 Å. At a charge of +1, it has 5 O at 1.92 to 2.18 Å, where Zn had 6 O at 2.08 to 2.13 Å (of which 1 O is now 2.73 Å away).", "With self-interaction taken out, the study in r²SCAN traps a hole 0.43 eV from the valence-band top, at a charge of 0. Methods can differ by half an eV or more on such a carrier, even on one structure.", "No starting structure put a second hole into the first one's distortion, so a state with two may lie lower than any here, which would deepen its level or add one.", "The remaining notes are on the crystal's structure and ground state.", "The crystal lies 7 meV per atom above another structure of this formula, a measured one (COD 2002311) in space group Pbcn."]}, "run_times": {"this_property": ["Our DFT code, r²SCAN single point (18 atoms, 75 k-points): 10 s on 4 vCPUs (AMD EPYC).", "Our DFT code, HSE06 single point with band energies (18 atoms, 32 k-points, bands at 1 k-point): 25 s on 16 vCPUs (AMD EPYC).", "Our DFT code, r²SCAN single point with band energies (18 atoms, 108 k-points, bands at 4 k-points): 9 s on 4 vCPUs (AMD EPYC).", "Our DFT code, r²SCAN DFPT Γ-point phonons, permittivity and Born charges with their ground state (18 atoms, 75 k-points, further k-points of its own for the field's response): 22 s on 16 vCPUs (AMD EPYC).", "pydefect, finite-size charge corrections, 15 runs: 2 to 4 s each on 4 vCPUs (AMD EPYC), summing to 43 s.", "Its runs, timed or not, include those on the perfect crystal, and the semilocal search for the defect's structures."]}}